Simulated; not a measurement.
{"formula": "Sr3AlP3", "space_group": "Pnma", "property": "electric field gradients and quadrupole couplings", "method": {"name": "r²SCAN+rVV10", "program": "dft", "known_error": "In our tests on 74 crystals, 83 quadrupole couplings of various elements lay typically 10% from the measured ones, and within 25% four times in five, though small ones can be far off."}, "notes": ["The gradients are for atoms at rest. Vzz is the tensor's principal value of largest size. A coupling is the size of eQVzz/h, for the isotope's tabulated quadrupole moment Q (Stone, IAEA, INDC(NDS)-0833, 2021). A site's number counts its element's sites in the structure's order."], "caution": "Some of these results are doubtful; see the notes after them.", "values": {"sites": {"Sr1": {"Vzz_1e21_V_per_m2": 3.06, "asymmetry": 0.48, "isotope": "87Sr", "quadrupole_coupling_size_MHz": 22.5, "highest_NQR_line_MHz": 3.69}, "Sr2": {"Vzz_1e21_V_per_m2": 6.7, "asymmetry": 0.14, "isotope": "87Sr", "quadrupole_coupling_size_MHz": 49.4, "highest_NQR_line_MHz": 8.22}, "Sr3": {"Vzz_1e21_V_per_m2": 5.95, "asymmetry": 0.18, "isotope": "87Sr", "quadrupole_coupling_size_MHz": 43.9, "highest_NQR_line_MHz": 7.3}, "Al": {"Vzz_1e21_V_per_m2": -1.24, "asymmetry": 0.36, "Vzz_axis": "at 24° to its shortest bond (to P)", "isotope": "27Al", "quadrupole_coupling_size_MHz": 4.38, "highest_NQR_line_MHz": 1.28}, "P1": {"Vzz_1e21_V_per_m2": 5.08, "asymmetry": 0.86}, "P2": {"Vzz_1e21_V_per_m2": 5.44, "asymmetry": 0.47}, "P3": {"Vzz_1e21_V_per_m2": 4.72, "asymmetry": 0.25}}}, "structure": {"cell": {"a": 12.731, "b": 4.245, "c": 13.507}, "sites": [["Sr", "4c", 0.0798, 0.25, 0.1038], ["Sr", "4c", 0.276, 0.25, 0.2953], ["Sr", "4c", 0.3635, 0.25, -0.0005], ["Al", "4c", 0.0565, 0.25, 0.7049], ["P", "4c", 0.0375, 0.25, 0.3446], ["P", "4c", 0.0887, 0.25, 0.8794], ["P", "4c", 0.2293, 0.25, 0.6286]], "relaxed_in": "r²SCAN+rVV10", "starting_structure": "a guess, made by putting other elements into another crystal's structure, and relaxing or resizing it with learned potentials"}, "ground_state": {"method": "r²SCAN+rVV10", "program": "dft", "energy_above_hull_meV_per_atom": 17, "magnetic_order": "none"}, "notes_on_the_results": {"notes": ["By Löwdin's projections, Al's p orbital along the axis of Vzz holds 0.63 electrons, and the two across it 0.60 each on average. These counts move charge from anions to cations, so they compare only between sites with like neighbours, and to about 0.03 electron. In our tests an imbalance of under 0.2 electron followed the gradient poorly.", "Where the asymmetry is near 1, Vzz's sign and axis say little.", "The remaining notes are on the crystal's structure and ground state.", "The crystal lies 17 meV per atom above another structure of this formula, one built by analogy with a form of Sr₃GaP₃, in space group Cmce.", "At its size, the gap in r²SCAN+rVV10 is typically 20 to 40% too narrow, by our tests, and can be under half the real one."]}, "run_times": {"this_property": ["r²SCAN+rVV10 single point with electric field gradients (28 atoms, 48 k-points): 12 s on 16 vCPUs (AMD EPYC).", "r²SCAN+rVV10 single point (28 atoms, 48 k-points): 16 s on 16 vCPUs (AMD EPYC).", "Together these used 7.5 vCPU-minutes."]}}